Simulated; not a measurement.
{"formula": "KAlP4O12", "space_group": "C2/m", "property": "Bader charges", "method": {"name": "r²SCAN, with Bader's analysis of the density", "program": "our DFT code", "known_error": "In our tests on over 100 crystals, our DFT code's and VASP's mean charges of an element differed by 0.01 e in the median, and by about 0.3 e at most, in perchlorates, where our DFT code's match a calculation with all the electrons."}, "notes": ["Sites are numbered by element in the order of the structure's list, and are given only where an element's atoms differ by 0.05 e or more.", "A Bader charge is not an oxidation state: in a salt it's usually smaller, and in an alloy it also counts how the atoms share the space.", "Our own script averages the atoms' charges, and gives any maximum of the density on a bond between two like atoms of a non-metal or metalloid to those atoms.", "The remaining notes are on the crystal's structure and ground state.", "The gap in r²SCAN is typically 20 to 30% too narrow, by our tests."], "structure": {"cell": {"a": 16.679, "b": 12.236, "c": 5.076, "beta": 100.49}, "sites": [["K", "4i", 0.0914, 0, 0.749], ["Al", "4e", 0.25, 0.25, 0], ["P", "8j", 0.0779, 0.2237, 0.1644], ["P", "8j", 0.1907, 0.3787, 0.4703], ["O", "4g", 0, 0.2862, 0], ["O", "4i", 0.3393, 0, 0.6005], ["O", "8j", 0.0546, 0.1224, 0.2854], ["O", "8j", 0.1073, 0.3155, 0.3885], ["O", "8j", 0.1405, 0.2168, 0.9858], ["O", "8j", 0.2198, 0.37, 0.7644], ["O", "8j", 0.2498, 0.3459, 0.2949]], "relaxed_in": "r²SCAN", "starting_structure": "a measured one from the Crystallography Open Database"}, "values": {"mean_charges_e": {"K": 0.91, "Al": 2.63, "P": 3.89, "O": -1.59}, "charges_of_unlike_sites_e": {"O1": -1.59, "O2": -1.6, "O3": -1.54, "O4": -1.6, "O5": -1.61, "O6": -1.59, "O7": -1.6}, "mean_basin_volumes_Å3": {"K": 20.4, "Al": 3.1, "P": 2.8, "O": 16.4}}, "ground_state": {"method": "r²SCAN", "program": "our DFT code", "energy_above_hull_meV_per_atom": 0, "magnetic_order": "none"}, "notes_on_the_results": {"notes": ["The basins leave out 9% of the cell, where the density is under 0.001 electrons per bohr³."]}, "run_times": {"this_property": ["Our DFT code, r²SCAN single point with Bader charges (36 atoms, 81 k-points): 22 s on 16 vCPUs (AMD EPYC)."]}}